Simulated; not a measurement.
{"material": "amorphous Bi₅₂Ta₄₈ oxide", "family": "optical oxide films and glasses", "design": {"base": "Bi", "second": "Ta", "second_percent": 48, "third": null, "third_percent": 0, "fourth": null, "fourth_percent": 0}, "nominal_atomic_percent": {"Bi": 17.45, "O": 66.44, "Ta": 16.11}, "method": "One cell of this glass, which learned potentials quenched from the melt and DFT then relaxed. One cell's values scatter about the glass's. Springs kept the hot anions from pairing. So fast a quench leaves more disorder than a real glass has, and the composition may really crystallise or unmix. VASP then calculated the cells in r²SCAN+rVV10 at one k-point, without spin. A cell counts as relaxed if no force is over 0.15 eV/Å. A learned potential proposes how the ions follow a strain or a field, and directions in which it slides are pinned. That can leave one cell's modulus a fifth too high. The moduli are Voigt's averages, an upper bound. Neighbours are counted within 1.32 times the cation's usual distance to its three nearest anions, and their means are over the cations. The mean bond length averages each kind of bond's median. The formation energy is from the elements' crystals and molecules, whose runs had their own cutoff and k-meshes, with no correction. The electrons' responses are plain r²SCAN's. ε∞ and the Born charges are from our DFT code, by perturbation theory on a 3×3×3 mesh, and the ions' part of κ from its r²SCAN+rVV10 forces at one k-point. For the charges and the ions' part, our DFT code first relaxed each cell's atoms and volume again, in r²SCAN+rVV10. ε∞, the other values and any relaxed structure shown are of the cells as VASP had relaxed them. The spectrum is VASP's, of independent electrons on a 2×2×2 mesh, with the empty bands raised by HSE06's shift. Tauc's line is fitted where α is 30,000 to 200,000 per cm, and no gap is given where it ends well below the cells' lowest transitions. The index is at 633 nm, from our DFT code's ε∞, with that spectrum's dispersion.", "check_against_measurements": {"summary": "Against measurements on dense films and bulk glasses of oxides and oxynitrides, this method's mean error, and its root-mean-square error in a change, were: density 1% low and 5% (45 cases); Young's modulus 18% low and 21% (29 cases); index 1% high and 3% (34 cases); dielectric constant κ 3% low and 37% (76 cases); Tauc gap 13% low and 23% (31 cases, and 1 with no value). Over amorphous materials of all sorts, they were 1% high and 2% for 50 bond lengths, and 1% high and 13% for 53 coordination numbers. No formation energy or thermal conductivity was compared. Those cases had ε∞, the Born charges and the forces from VASP, so the index and κ with our DFT code's haven't been compared with measurements.", "properties": {"density": {"bar": "met", "least_change_taken_as_resolved": "12%"}, "Young's modulus": {"bar": "missed, with an error in a change of 21% (23% among films), against a bar of 11% and 64% for predicting no change", "least_change_taken_as_resolved": "26%"}, "refractive index": {"bar": "missed, with an error in a change of 4.1% among films, against a bar of 3.5% and 19% for predicting no change", "least_change_taken_as_resolved": "7%"}, "dielectric constant κ": {"bar": "missed, with an error in a change of 37% (45% among films), against a bar of 15% and 90% for predicting no change", "least_change_taken_as_resolved": "57%"}, "Tauc gap": {"bar": "missed, with an error in a change of 23%, against a bar of 9% and 39% for predicting no change", "least_change_taken_as_resolved": "26%"}, "mean bond length": {"bar": "missed, with an error in a change of 2.7% among films, against a bar of 2% and 22% for predicting no change", "least_change_taken_as_resolved": "4%"}, "mean coordination number": {"bar": "missed, with an error in a change of 13% (15% among films), against a bar of 10% and 69% for predicting no change", "least_change_taken_as_resolved": "17%"}}}, "atoms_in_the_cell": {"Bi": 18, "O": 67, "Ta": 16}, "density_g_per_cm3": 8.427, "youngs_modulus_gpa": 55.429, "mean_coordination": 5.794, "mean_bond_length_angstrom": 2.171, "formation_energy_ev_per_atom": -2.322, "static_dielectric_constant": 29.462, "refractive_index": 2.269, "tauc_gap_ev": 3.96, "bulk_modulus_gpa": 54.337, "shear_modulus_gpa": 20.838, "electronic_dielectric_constant": 4.877, "hse06_gap_between_levels_at_gamma_ev": 3.926, "failures": [], "structure_from_the_learned_potential": {"cubic_cell_side_angstrom": 11.584, "positions_angstrom": {"Bi": [[6.887, 2.868, 4.613], [10.589, 7.079, 2.145], [9.359, 3.347, 2.117], [6.84, 0.387, 2.365], [10.949, 8.705, 10.019], [9.534, 9.572, 6.505], [3.027, 6.712, 2.608], [1.37, 1.08, 1.17], [1.826, 4.944, 8.025], [7.134, 8.227, 8.693], [8.416, 6.103, 6.172], [6.561, 5.62, 1.782], [3.336, 8.879, 7.039], [1.504, 0.745, 4.911], [8.962, 5.365, 9.939], [6.157, 11.271, 9.975], [5.544, 8.797, 4.228], [5.376, 3.34, 8.217]], "O": [[7.678, 3.538, 9.518], [1.926, 6.594, 9.996], [5.219, 6.582, 3.525], [2.406, 9.218, 9.773], [7.848, 7.398, 1.928], [10.834, 1.853, 10.415], [3.332, 2.419, 0.982], [4.425, 4.056, 4.402], [4.586, 10.325, 5.675], [2.792, 1.551, 3.476], [9.327, 8.551, 8.716], [7.831, 2.514, 6.89], [4.854, 11.146, 2.666], [5.824, 1.732, 9.568], [1.754, 0.754, 10.521], [5.573, 3.518, 11.424], [1.91, 7.161, 7.238], [10.489, 4.423, 3.807], [6.433, 5.451, 5.868], [9.754, 10.561, 4.593], [3.616, 3.586, 9.488], [10.838, 10.94, 9.809], [6.281, 0.901, 0.283], [10.772, 11.496, 1.027], [8.66, 1.609, 0.62], [10.815, 7.91, 5.995], [7.767, 4.615, 3.177], [4.651, 7.857, 8.946], [4.303, 11.134, 8.399], [7.792, 6.23, 8.222], [7.95, 8.172, 6.062], [0.246, 0.349, 3.293], [0.698, 2.64, 5.142], [6.138, 9.6, 0.988], [11.355, 9.013, 2.775], [1.848, 8.967, 5.334], [3.782, 4.961, 6.987], [9.861, 8.245, 0.24], [1.747, 4.243, 11.371], [8.426, 10.444, 11.078], [4.793, 7.685, 5.94], [0.844, 7.03, 0.927], [4.232, 5.848, 10.995], [6.924, 11.016, 7.563], [11.069, 6.126, 9.72], [10.416, 1.273, 7.762], [8.354, 1.938, 3.415], [4.801, 1.831, 6.831], [2.851, 6.364, 4.757], [1.171, 2.703, 8.283], [0.696, 5.271, 6.106], [9.82, 4.101, 8.363], [4.069, 4.716, 1.746], [3.71, 8.305, 0.478], [8.728, 10.053, 2.109], [4.146, 10.913, 11.087], [7.314, 7.759, 10.752], [2.333, 10.839, 1.411], [5.587, 2.328, 2.805], [6.498, 0.626, 4.94], [8.328, 1.164, 9.745], [3.809, 8.811, 2.972], [1.944, 4.073, 3.089], [7.917, 4.035, 0.53], [10.589, 5.103, 0.607], [1.543, 11.416, 8.168], [0.594, 6.501, 3.783]], "Ta": [[8.972, 2.421, 8.286], [7.175, 2.485, 11.112], [7.871, 8.861, 0.673], [0.387, 1.227, 8.947], [10.429, 10.569, 2.866], [9.705, 0.314, 11.065], [0.978, 7.343, 5.536], [4.055, 10.078, 1.382], [3.515, 7.499, 10.374], [3.753, 3.988, 11.347], [0.529, 5.66, 11.26], [0.62, 4.362, 4.401], [3.779, 3.048, 2.817], [2.84, 11.002, 9.589], [4.575, 5.68, 5.417], [5.602, 0.139, 6.488]]}}, "structure_relaxed_by_dft": {"cubic_cell_side_angstrom": 11.505, "positions_angstrom": {"Bi": [[6.891, 2.87, 4.564], [10.487, 7.091, 2.165], [9.376, 3.298, 2.087], [6.842, 0.365, 2.388], [10.913, 8.611, 9.908], [9.34, 9.647, 6.543], [2.989, 6.628, 2.599], [1.378, 1.117, 1.217], [1.765, 4.952, 8.005], [6.999, 8.19, 8.577], [8.409, 6.086, 6.153], [6.526, 5.536, 1.737], [3.29, 8.854, 6.971], [1.598, 0.708, 4.906], [8.84, 5.367, 9.847], [6.132, 11.17, 9.959], [5.559, 8.715, 4.185], [5.353, 3.321, 8.11]], "O": [[7.634, 3.512, 9.432], [1.866, 6.587, 9.979], [5.163, 6.501, 3.51], [2.368, 9.183, 9.69], [7.785, 7.361, 1.947], [10.693, 1.883, 10.268], [3.339, 2.381, 0.943], [4.414, 3.981, 4.405], [4.593, 10.26, 5.611], [2.797, 1.486, 3.36], [9.245, 8.448, 8.632], [7.697, 2.368, 6.864], [4.829, 11.042, 2.707], [5.79, 1.714, 9.49], [1.726, 0.769, 10.425], [5.554, 3.517, 11.345], [1.818, 7.184, 7.239], [10.476, 4.188, 3.878], [6.423, 5.362, 5.808], [9.602, 10.588, 4.594], [3.579, 3.481, 9.399], [10.787, 10.857, 9.714], [6.218, 0.891, 0.287], [10.706, 11.447, 1.027], [8.599, 1.585, 0.609], [10.655, 7.935, 5.964], [7.788, 4.568, 3.15], [4.606, 7.823, 8.851], [4.337, 11.039, 8.313], [7.635, 6.169, 8.154], [7.813, 8.157, 6.062], [0.227, 0.439, 3.319], [0.972, 2.667, 5.262], [6.085, 9.555, 0.963], [11.278, 9.018, 2.843], [1.805, 8.931, 5.258], [3.762, 4.94, 6.981], [9.794, 8.2, 0.229], [1.717, 4.205, 11.318], [8.348, 10.371, 10.976], [4.76, 7.619, 5.906], [0.828, 7.025, 0.954], [4.199, 5.794, 10.848], [7.009, 10.808, 7.423], [10.976, 6.051, 9.669], [10.349, 1.239, 7.636], [8.371, 1.876, 3.385], [4.788, 1.787, 6.733], [2.773, 6.244, 4.763], [1.139, 2.737, 8.221], [0.598, 5.281, 6.134], [9.676, 4.129, 8.164], [4.085, 4.687, 1.717], [3.692, 8.224, 0.497], [8.666, 9.999, 2.09], [4.112, 10.838, 11.014], [7.233, 7.674, 10.677], [2.297, 10.759, 1.413], [5.609, 2.335, 2.76], [6.506, 0.58, 4.859], [8.258, 1.129, 9.651], [3.783, 8.729, 2.968], [1.969, 4.044, 3.05], [7.893, 4.021, 0.508], [10.486, 5.105, 0.697], [1.563, 11.374, 8.042], [0.516, 6.431, 3.793]], "Ta": [[8.916, 2.397, 8.201], [7.128, 2.459, 11.03], [7.814, 8.78, 0.651], [0.388, 1.228, 8.847], [10.337, 10.571, 2.894], [9.647, 0.303, 10.968], [0.882, 7.336, 5.528], [4.025, 10.003, 1.402], [3.48, 7.465, 10.302], [3.717, 3.931, 11.226], [0.499, 5.624, 11.234], [0.687, 4.337, 4.432], [3.789, 3.036, 2.796], [2.845, 10.962, 9.5], [4.553, 5.641, 5.396], [5.641, 0.109, 6.433]]}}, "run_times": ["r²SCAN response to a field in our DFT code, 8 runs (101 to 102 atoms): 43 to 53 s each on one H100.", "r²SCAN+rVV10 relaxation in our DFT code, 4 runs (101 to 102 atoms): 209 to 287 s each on 8 vCPUs (AMD EPYC, Intel Xeon).", "r²SCAN+rVV10 force constants in our DFT code, along moves proposed by the learned potential PET-MAD-S 1.6, 4 runs (101 to 102 atoms): 141 to 328 s each on 8 vCPUs (AMD EPYC, Intel Xeon)."]}